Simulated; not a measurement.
{"formula": "Na3LaCe2S6", "space_group": "C2/m", "property": "refractive index and optical absorption", "method": {"name": "r²SCAN+rVV10 by independent particles, moved to HSE06's gap, without excitons, local fields, phonons or spin–orbit coupling", "program": "dft", "known_error": "We have no test on magnets, and in our tests on 54 other crystals with direct gaps over 1.2 eV, it missed the refractive index measured below the gap by 3% on average."}, "notes": ["Spin–orbit coupling, which is left out, splits a partly filled f shell, and may change the gap and this spectrum markedly.", "The onsets share the error of HSE06's gap. We have no test on such magnets, and in our tests on 44 magnetic insulators of 3d metals HSE06 missed the measured gap by 0.7 eV on average.", "Coordinates of k are in the reciprocal axes of the conventional cell.", "The remaining notes are on the crystal's structure and ground state.", "r²SCAN leaves the 4f electron of trivalent Ce at the Fermi level, which can make an insulator a metal. A partly filled 4f shell has several states in r²SCAN, and a calculation can end in one that is up to 0.1 eV per atom above the lowest.", "Beside the open 4f shell of trivalent Ce, Eu or Yb, the gap in r²SCAN+rVV10 usually opens at the 4f levels, and was 4 to 8 times too narrow in our tests on five oxides.", "r²SCAN+rVV10 can choose the wrong magnetic order, or give one to a crystal that really has none."], "caution": "Some of these results are doubtful; see the notes after them.", "structure": {"cell": {"a": 7.224, "b": 12.513, "c": 6.979, "beta": 110.18}, "sites": [["Na", "2a", 0, 0, 0], ["Na", "4g", 0, 0.3327, 0], ["La", "2d", 0, 0.5, 0.5], ["Ce", "4h", 0, 0.1666, 0.5], ["S", "4i", 0.2432, 0, 0.7384], ["S", "8j", 0.2474, 0.3319, 0.7376]], "relaxed_in": "r²SCAN+rVV10", "starting_structure": "a calculated one from the Alexandria database"}, "values": {"refractive_index_at_long_wavelengths": 2.08, "electronic_permittivity": 4.33, "refractive_index_at_589_nm": 2.15, "refractive_index_at_589_nm_by_polarisation": {"perpendicular to the ab plane": 2.06, "along b": 2.19, "along a": 2.19}, "birefringence_at_long_wavelengths": 0.112, "birefringence_at_589_nm": 0.132, "abbe_number": 20, "onset_of_direct_absorption_at_1_per_μm_eV": 2.91, "onset_above_band_gap_eV": 0.06, "onset_of_direct_absorption_at_10_per_μm_eV": 5.33, "direct_absorption_at_589_nm_per_μm": 0, "efficiency_of_an_ideal_solar_cell_0.5_μm_thick_by_direct_absorption_percent": 5.1}, "ground_state": {"method": "r²SCAN+rVV10", "program": "dft", "energy_above_hull_meV_per_atom": 0, "magnetic_order": "ferromagnetic", "kind_of_order_is_decided_in_this_method": false}, "notes_on_the_results": {"notes": ["Every transition is moved up by 2.09 eV, which makes the least direct gap 2.88 eV, as in HSE06. The band gap in HSE06 is 2.85 eV, and without phonons nothing is absorbed between the two.", "The transition across r²SCAN+rVV10's least direct gap, at the zone-boundary point k = (0, 1, 0), is weak: its Kane energy 2|p|²/m is 0.03 eV, as a mean over polarisations. The first transition at that point whose mean Kane energy is 1 eV or more lies 2.51 eV higher.", "The polarisations' onsets lie close together: their spread, from where one reaches 1 per μm to where all do, is 0.05 eV.", "Up to 10 eV, the mean ε₂, smoothed by 0.1 eV, has peaks of 0.43 at 3.1 eV, 6.4 at 6.1 eV and 8.3 at 8.8 eV.", "Sunlight (AM1.5G) offers 2.7 mA/cm² above the band gap of 2.85 eV, of which a film 500 nm thick on a mirror, with no reflection at its front, absorbs 2.2. With only the radiative loss of a perfect absorber with that gap, a film's efficiency would be 5.1%. That is as uncertain as the absorption near the edge.", "The shift exceeds the gap that it corrects, so the strength of the absorption near the edge is uncertain. Where that absorption is strong, the index is uncertain too, even at long wavelengths. In a magnet one shift for all transitions is crude, and those within an ion's own shell, which colour many such crystals, are missing. r²SCAN+rVV10 misplaces the f levels of La and Ce, so the transitions from or to them are unreliable.", "The remaining notes are on the crystal's structure and ground state.", "The magnetic order is undecided, since the lowest states are too close to rank with confidence.", "The gap depends on the order: in r²SCAN+rVV10 and on the same k-points, another state, with opposed spins and no net moment, has a gap that is 0.12 eV wider."]}, "run_times": {"this_property": ["HSE06 single point with band energies (12 atoms, 3×3×3 k-mesh, bands at 6 k-points, spin-polarised): 5.0 min on 16 vCPUs (Intel Xeon).", "r²SCAN+rVV10 single point with independent-particle optics, 2 runs (12 atoms, 150 k-points, spin-polarised): 79 s (1 k-point for the optics, 55 empty bands) and 12 min (91 empty bands, k·p interpolation between the k-points) on 16 vCPUs (Intel Xeon).", "Together these used 5.0 vCPU-hours."]}}